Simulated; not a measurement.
{"formula": "In2Ga7Sn", "space_group": "Cmmm", "property": "plasma frequency and Fermi velocity", "method": {"name": "r²SCAN", "program": "The DFT code and BoltzTraP2 26.3.1", "known_error": "In our tests on 28 metals, its plasma frequencies missed the measured ones by 13% in the median and were mostly too high, most of all in the magnets Fe and FeSn, at 1.7 and 2.6 times the measured."}, "notes": ["BoltzTraP2 interpolated the bands from 7868 irreducible k-points. The sums over the Fermi surface are at 300 K, without spin–orbit coupling. The plasma frequency is Drude's, unscreened. All electrons are taken to have one mean free path λ, which isn't calculated. Correlations that make electrons heavier are left out.", "The remaining notes are on the crystal's structure and ground state.", "r²SCAN puts grey tin, the reference for Sn, about 0.1 eV per atom too far below white tin, the metal (against the real difference in Mehl et al., arXiv:2010.07168). So a metal's formation energy can be about 0.1 eV too high for each Sn atom, as our fit to measured intermetallics also finds, with a wide scatter. That changes its energy above the hull only where elemental Sn is a competing phase."], "caution": "The crystal's structure or ground state is in some doubt; see the notes after the results.", "values": {"plasma_frequency_eV": 6.96, "rms_fermi_velocity_1e5_m_per_s": 10.2, "resistivity_times_mean_free_path_1e-16_ohm_m2": 11.0, "lowest_plasma_frequency_eV": 5.88, "highest_plasma_frequency_eV": 8.09, "resistivity_times_mean_free_path_along_best_axis_1e-16_ohm_m2": 8.58, "resistivity_times_mean_free_path_along_worst_axis_1e-16_ohm_m2": 14.5}, "structure": {"cell": {"a": 8.089, "b": 16.561, "c": 3.283}, "sites": [["In", "4i", 0, 0.2762, 0], ["Ga", "2a", 0, 0, 0], ["Ga", "4j", 0, 0.134, 0.5], ["Ga", "8p", 0.2344, 0.3998, 0], ["Sn", "2c", 0.5, 0, 0.5]], "relaxed_in": "r²SCAN", "starting_structure": "a calculated one from the Alexandria database"}, "ground_state": {"method": "r²SCAN", "program": "dft", "energy_above_hull_meV_per_atom": 129, "magnetic_order": "none"}, "notes_on_the_results": {"notes": ["The plasma frequency is 8.09 eV along c, 6.71 along a and 5.88 along b, with a root mean square of 6.96. On their own k-mesh, these sums have 0.39 states per eV and atom at the Fermi level.", "The resistivity times λ is 8.58 × 10⁻¹⁶ Ω m² along c, 11.6 along a and 14.5 along b, with a harmonic mean of 11.0.", "The remaining notes are on the crystal's structure and ground state.", "The crystal's relaxation moved far from the starting structure."]}, "run_times": {"this_property": ["r²SCAN single point with band energies, 15 runs (10 atoms, 216 k-points): from 9 s (bands at 68 k-points) to 82 s (bands at 1,410 k-points) on 16 vCPUs, summing to 8.8 min.", "BoltzTraP2, band interpolation and Boltzmann transport, 5 runs (10 atoms, 8 bands): from 12 s (68 irreducible k-points) to 62 s (2,820 irreducible k-points) on 4 vCPUs (AMD EPYC), summing to 2.0 min.", "BoltzTraP2, band interpolation and Boltzmann transport (10 atoms, 8 bands, 7,868 irreducible k-points): 3.6 min on 32 vCPUs (AMD EPYC).", "Together these used 4.4 vCPU-hours."]}}